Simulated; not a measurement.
{"formula": "CsAuF3", "space_group": "C2/m", "property": "spin–orbit splittings at the band edges", "method": {"name": "r²SCAN with spin–orbit coupling", "program": "dft", "known_error": "In our tests on 11 semiconductors with no atom heavier than tellurium, r²SCAN's split-off energies were typically 5% under the measured ones (in Carrier and Wei, arXiv:cond-mat/0403409), while its gaps are usually too narrow, and its spin splittings have had only one test against measurement (Sakano et al., arXiv:1205.3005)."}, "notes": ["The bands, and so the gap, were made self-consistent with spin–orbit coupling, with no atom moved.", "The crystal has an inversion, which with time reversal keeps every level twofold, so no band's spins are split.", "Coordinates of k are in the reciprocal axes of the conventional cell.", "The remaining notes are on the crystal's structure and ground state.", "In our tests on compounds of Rh, Ir, Pd, Pt or Au with oxygen or a halogen, the gap in r²SCAN was typically 30 to 50% narrower than HSE06's, which may itself be too wide.", "With spin–orbit coupling a gap in r²SCAN is usually too narrow, so it needn't be nearer the real one than the gap without."], "values": {"r²SCAN_gap_without_the_coupling_eV": 1.3, "r²SCAN_gap_with_the_coupling_eV": 1.19, "valence_top_at": "near k = (0.44, 0, −0.44)", "conduction_bottom_at": "near k = (0.17, 0.5, 0)", "valence_spin_splitting_meV": 0, "valence_spin_splitting_coefficient_α_eV_Å": 0, "conduction_spin_splitting_meV": 0, "conduction_spin_splitting_coefficient_α_eV_Å": 0}, "structure": {"cell": {"a": 11.43, "b": 6.388, "c": 7.028, "beta": 125.58}, "sites": [["Cs", "4i", 0.253, 0, 0.7624], ["Au", "2a", 0, 0, 0], ["Au", "2d", 0, 0.5, 0.5], ["F", "4i", 0.2105, 0, 0.146], ["F", "8j", 0.0204, 0.2841, 0.3236]], "relaxed_in": "r²SCAN", "starting_structure": "a calculated one from the Open Quantum Materials Database"}, "ground_state": {"method": "r²SCAN", "program": "dft", "energy_above_hull_meV_per_atom": 39, "magnetic_order": "none"}, "notes_on_the_results": {"notes": ["Without the coupling, neither edge is a threefold level that lies clear of the other bands, so no split-off energy is given."]}, "run_times": {"this_property": ["r²SCAN+SOC single point with band energies (10 atoms, 48 k-points, with a search for the band edges over many further k-points): 15 s on 16 vCPUs (Intel Xeon)."]}}